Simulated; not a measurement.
{"formula": "Hf2Se3", "space_group": "P2_1/m", "property": "orbital make-up of the electronic states", "method": {"name": "r²SCAN, with Löwdin's projections of the states", "program": "our DFT code", "known_error": "In our tests on 61 crystals, our DFT code and VASP agreed within 0.05 eV on a centre and 1 point on a share nine times in ten, but another choice of orbitals often changes a share by 10 to 60% of itself, and typically moves a centre by 0.1 eV, or by 0.3 for an early metal's d and 0.7 for a metal's p."}, "notes": ["Our DFT code projects the states on free atoms' orbitals, made orthogonal by Löwdin's method, and our own script averages over energy, so counts and shares are approximate.", "A shell's centre is the mean energy of the middle 80% of its filled states, over all its element's atoms, and its marks are the means around their 10% and 90% points. Its count includes its share of the bonds, so a formally empty shell has one too.", "Energies are from the Fermi level, and states are counted down to −17 eV. A shell may have gaps between its marks, so its centre is a mean and needn't be a level. Weight in a distant band can pull a mark far out, and the centre too.", "Densities of states are of both spins, and are converged to about 5%, except beside narrow peaks and in dips. Those at the Fermi level are averaged over about 0.1 eV, so beside a steep edge they take in its tail.", "The rest of the states lies in shells that aren't named, such as most elements' outer s, or in no orbital, as between the atoms. Most metals' empty p shells aren't projected on, so their neighbours' counts and shares take in part of that weight.", "These states are calculated without spin–orbit coupling, which would split Hf 5d and Se 4p."], "caution": "The crystal's structure or ground state is in some doubt; see the notes after the results.", "values": {"filled_shells": {"Hf 5d": {"electrons_per_atom": 2.9, "centre_eV": null, "lower_mark_eV": null, "upper_mark_eV": -0.4}, "Se 4p": {"electrons_per_atom": 4.5, "centre_eV": -4.37, "lower_mark_eV": -6.3, "upper_mark_eV": -2.8}}, "states_at_the_fermi_level_per_eV_per_atom": 0.11, "mean_states_per_eV_per_atom_in_ranges_from_the_fermi_level": {"−1.5 to 0 eV": 0.27, "−0.3 to 0 eV": 0.26, "0 to 0.3 eV": 0.23, "0 to 1.5 eV": 0.58}, "shares_at_the_fermi_level_percent": {"Hf 5d": 81, "Se 4p": 13, "the rest": 6}, "states_at_the_fermi_level_per_eV_per_atom_of_its_element": {"Hf 5d": 0.23, "Se 4p": 0.024}}, "structure": {"cell": {"a": 6.727, "b": 3.768, "c": 9.439, "beta": 103.69}, "sites": [["Hf", "2e", 0.1392, 0.25, 0.1564], ["Hf", "2e", 0.2828, 0.25, 0.5003], ["Se", "2e", 0.5266, 0.25, 0.3164], ["Se", "2e", 0.7517, 0.25, 0.0056], ["Se", "2e", 0.9707, 0.25, 0.6597]], "relaxed_in": "r²SCAN", "starting_structure": "a calculated one from the Alexandria database"}, "ground_state": {"method": "r²SCAN", "program": "our DFT code", "energy_above_hull_meV_per_atom": 36, "magnetic_order": "none"}, "notes_on_the_results": {"notes": ["Part of Hf 5d lies far down, among the s bands, which pull its lower mark down to −10.6 eV, and can pull its centre too, which comes out at −3.73 eV, so neither is given as a value.", "Within 1.5 eV of the Fermi level the density of states, per eV and atom and averaged over about 0.1 eV, is highest (0.85) at +0.50 eV. Unaveraged, it is under 0.002, as in a gap or a very light band, from about −1.86 to −1.26 eV.", "The remaining notes are on the crystal's structure and ground state.", "Another structure of this formula, one from the Materials Project in space group Cc, lies 18 meV per atom below the crystal.", "The ground state's bands, in r²SCAN, touch or overlap only slightly, and that functional can close a real gap."]}, "run_times": {"this_property": ["Our DFT code, r²SCAN single point with density of states (10 atoms, 240 k-points, 1,190-point k-mesh for the density of states): 40 s on 16 vCPUs (AMD EPYC)."]}}